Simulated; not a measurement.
{"formula": "CuGaCr4Se8", "space_group": "F-43m", "property": "relaxed structure and formation energy", "method": {"name": "r²SCAN", "program": "dft", "known_error": "On magnetic metals in our tests, it missed measured formation enthalpies by 0.08 eV per atom and volumes by 2% on average. Its competing phases and elements may have used any of our builds. Put on one zero, their energies agreed within 0.13 meV per atom in nine of ten, but about one magnetic run in fifty ended in another state."}, "notes": ["A learned potential took the relaxation's first steps, and DFT finished it. No distortion of lower symmetry was looked for, except any that an order of spins or orbitals brings, so the crystal may be unstable against one.", "The hull is built from a list of measured and predicted phases of these elements, in the same method. Most of those were relaxed by a learned potential and then loosely by DFT, which in a few left the potential's cell as it was.", "In our tests the cohesive energies of 22 transition metals missed by 0.4 eV per atom on average, and a compound carries its elements' errors in proportion.", "A label such as Se1 counts that element's sites, in the structure's order.", "Our list of phases has no other structure of this formula, so none was compared.", "The relaxed crystal is itself among the listed phases, one from the Materials Project.", "r²SCAN can give a metal moments that are too large, or that the real one lacks, and can choose the wrong order."], "caution": "Some of these results are doubtful; see the notes after them.", "values": {"formation_energy_eV_per_atom": -0.79, "energy_above_hull_meV_per_atom": 0, "cohesive_energy_eV_per_atom": 3.71, "band_gap_eV": 0.0, "states_at_fermi_level_per_eV_per_atom": 0.012, "unenhanced_sommerfeld_coefficient_mJ_per_K2_per_mol_of_atoms": 0.03, "density_g_per_cm3": 5.59, "volume_Å3_per_atom": 20.64, "magnetic_order": "ferromagnetic", "kind_of_order_is_decided_in_this_method": false, "net_moment_μB_per_formula_unit": 12.0, "dimensions_of_bonding": 3, "is_polar": false, "nearest_neighbours_Å": {"Cu–Se": 2.41, "Ga–Se": 2.43, "Cr–Se": 2.5}, "neighbours": {"Cu": "4 Se at 2.41 Å [CuSe₄ tetrahedron]", "Ga": "4 Se at 2.43 Å [GaSe₄ tetrahedron]", "Cr": "6 Se (3 at 2.50 and 3 at 2.58 Å) [CrSe₆ octahedron, angles 84 to 94°]", "Se1": "1 Ga at 2.43 Å and 3 Cr at 2.58 Å", "Se2": "1 Cu at 2.41 Å and 3 Cr at 2.50 Å"}, "shortest_distances_of_other_pairs_Å": {"Cr–Cr": 3.59}, "lowest_mixture_of_other_formulas": [{"formula": "Cu3GaCr8Se16", "space_group": "R3m", "share_of_atoms": 0.545, "formation_energy_eV_per_atom": -0.748, "structure_is_by_analogy": true}, {"formula": "GaCrSe3", "space_group": "Pnma", "share_of_atoms": 0.26, "formation_energy_eV_per_atom": -0.795, "structure_is_from": "the Materials Project"}, {"formula": "Cr3Se4", "space_group": "C2/m", "share_of_atoms": 0.182, "formation_energy_eV_per_atom": -0.826, "structure_is_from": "the Materials Project"}, {"formula": "Cu", "share_of_atoms": 0.013}], "energy_above_that_mixture_meV_per_atom": -25}, "structure": {"cell": {"a": 10.495}, "sites": [["Cu", "4a", 0, 0, 0], ["Ga", "4c", 0.25, 0.25, 0.25], ["Cr", "16e", 0.629, 0.629, 0.629], ["Se", "16e", 0.3839, 0.3839, 0.3839], ["Se", "16e", 0.8672, 0.8672, 0.8672]], "relaxed_in": "r²SCAN", "before_relaxation": {"source": "a calculated one from the Materials Project", "space_group": "F-43m", "cell": {"a": 10.562}, "sites": [["Cu", "4a", 0, 0, 0], ["Ga", "4c", 0.25, 0.25, 0.25], ["Cr", "16e", 0.629, 0.629, 0.629], ["Se", "16e", 0.3853, 0.3853, 0.3853], ["Se", "16e", 0.8665, 0.8665, 0.8665]]}}, "notes_on_the_results": {"notes": ["The states at the Fermi level are averaged over about 0.1 eV. The mesh of k-points doesn't resolve so few, so they and the Sommerfeld coefficient are only rough.", "Through its 4 Se, Cu shares corners with 12 Cr. Through its 4 Se, Ga shares corners with 12 Cr. Through its 6 Se, Cr shares edges with 6 Cr, and corners with 3 Cu and 3 Ga.", "The formation energy is relative to fcc Cu, α-Ga, antiferromagnetic bcc Cr and trigonal Se.", "The magnetic order is undecided, since the lowest states are too close to rank with confidence.", "The gap depends on the order: in r²SCAN and on the same k-points, another state, with opposed spins and no net moment, has a gap of 0.59 eV.", "Any gap is under 0.05 eV, as the valence and conduction bands touch or nearly do.", "Its bands, in r²SCAN, touch or overlap only slightly, and that functional can close a real gap."]}, "run_times": {"relaxation_and_ground_state": ["The learned potential PET-OMat, first guess at the structure, which DFT may not use (14 atoms): 8 s on 4 vCPUs (AMD EPYC).", "r²SCAN single point, 3 runs (14 atoms): from 18 s (3×3×3 k-mesh, spin-polarised) to 35 s (6×6×6 k-mesh, spin-polarised, light settings) on 4 vCPUs (AMD EPYC), summing to 73 s.", "r²SCAN single point, 9 runs (spin-polarised): from 20 s (14 atoms, 6×6×6 k-mesh, light settings) to 77 s (28 atoms, 216 k-points) on 16 vCPUs (AMD EPYC), summing to 5.8 min.", "r²SCAN relaxation, 2 runs (spin-polarised): 18 s (14 atoms, 5×5×5 k-mesh, 6 steps) and 2.1 min (28 atoms, 216 k-points, 4 steps) on 16 vCPUs (AMD EPYC).", "r²SCAN single point with band energies, 4 runs (14 atoms, 432 k-points, spin-polarised): from 18 s (bands at 2 k-points) to 53 s (bands at 108 k-points) on 16 vCPUs (AMD EPYC), summing to 2.1 min.", "Together these used 2.8 vCPU-hours."]}}